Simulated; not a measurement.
{"reaction": "Ba(iPr-amd)2 + H2O → Ba(OH)(iPr-amd) + HiPr-amd", "what": "Exchange of iPr-amd in bis(N,N'-diisopropylacetamidinato)barium with H2O, in the gas", "ligands": {"iPr-amd": "N,N'-diisopropylacetamidinato", "OH": "hydroxo"}, "about": "Each species is calculated as one uncharged molecule in vacuum, in its lowest form found, whatever its form in a real solid, liquid or vapour. Molecules are chosen to fill series, and some have never been made.", "series": ["Exchange of iPr-amd in M(iPr-amd)2 with H2O, in the gas", "Exchange of X in BaX2 with H2O, in the gas"], "method": {"program": "The DFT code, in Gaussian basis sets, with all electrons and scalar relativity (X2C).", "structures": "Shapes, conformers and spins were searched with the learned potential OrbMol-v2. The lowest few of each spin were then relaxed in PBE0-D3(BJ), which also gave the harmonic vibrations. That used x2c-TZVPPall on C and H, and the energies' basis on other atoms.", "energies": "Single points on those structures, each with a search for lower electronic states, in x2c-TZVPPall (quadruple zeta from K on) with added diffuse functions, and with no counterpoise correction. Open shells are unrestricted, and so is a singlet where that lowers it. Each species has the spin that is lowest in ωB97M-V, which is the main method. ωB97M(2) is a double hybrid.", "thermal_terms": "An ideal gas at 1 bar, of rigid rotors with PBE0-D3(BJ)'s unscaled harmonic vibrations. The entropy of modes under about 100 cm⁻¹ is damped by Grimme's formula. Only one conformer counts, so entropies and free energies of floppy molecules are rough. All the methods share these terms, and the spin–orbit shift.", "charges_and_bond_orders": "Intrinsic charges and spin populations come from the DFT code's own form of intrinsic atomic orbitals, and bond orders are Wiberg–Mayer indices in similar orbitals.", "spin_orbit_coupling": "Its shift is that of self-consistent two-component PBE0, in a triple-zeta basis with spin–orbit core potentials on heavy atoms. A light degenerate radical has its first-order lowering instead, and a free F, Cl or Br atom has its hydride's shift plus that lowering (an atom's from the DFT code's built-in PBE atom)."}, "check_against_measurements": "This reaction counts as unchecked, as the check had too few cases like it. On 30 measured exchange enthalpies (nearly all the mean, per ligand, of replacing all of a centre's halides, methyls or hydrides with HF or water), ωB97M-V is off by a mean of 5 kJ/mol (11%), and passes the marks that were set beforehand.", "check_of_the_search": "Of 139 random reactions that were searched again, with 2.5 times the effort and other random starts, 0 of 263 species and 2 of 32 saddles came out over 4 kJ/mol lower. The largest fall in a barrier was 41 kJ/mol (13%). The reaction enthalpies moved by a mean of 0.1 kJ/mol (0.04%). That leaves out 1 whose repeat hadn't ended.", "products_less_reactants": {"enthalpy_at_298_K_kJ_per_mol": {"ωB97M-V": 23.7, "PBE0-D3(BJ)": 22.3, "r²SCAN-D4": 17.5, "ωB97M(2)": 25.3}, "agreement": "The 4 values agree on its sign. They span 8 kJ/mol, or 33% of ωB97M-V's.", "its_parts_kJ_per_mol": {"ωB97M-V electronic energy": 21.8, "spin–orbit shift": 0.0, "PBE0-D3(BJ) zero-point energy": 4.9, "heating to 298 K": -3.0}, "PBE0-D3(BJ)_entropy_at_298_K_J_per_mol_K": 83, "ωB97M-V_Gibbs_energy_at_1_bar_kJ_per_mol": {"298 K": -1, "500 K": -19, "700 K": -38}, "D3(BJ)_dispersion's_part_of_PBE0's_value_kJ_per_mol": 29.9}, "barrier": {"path": "One step, in the reactant's spin, in which one molecule of the co-reactant binds to the centre, and passes a hydrogen to the leaving ligand's donor atom. No other mechanism was searched, and one may be faster. Any complex of the two reactants isn't calculated here. Where a Lewis acid meets a base such as NH3 or H2O, the barrier from their complex can be higher by 100 kJ/mol or more.", "search": "It's the lowest found in 48 tries with the learned potential OrbMol-v2, refined in PBE0-D3(BJ). Only the potential's own saddle, which lies close by, was followed downhill to both sides.", "check_against_measurements": "This kind of step is unchecked, as the check had no such case. A check on 9 measured activation energies (of β-hydride elimination from alkyls of B, Al and Ga, and of the decay of SiH4, Si2H6 and GeH4) missed its marks, as only 5 gave a saddle in PBE0. With ωB97M-V added for such saddles, 9 of the same cases give one, and ωB97M-V is off by a mean of 10 kJ/mol (6.3%), and most on Si2H6, whose saddle lies under its products. Its changes between like molecules are 83% off, and too few are clear for a verdict.", "notes": ["The saddle lies below the separate reactants, which first bind to each other.", "In enthalpy the saddle lies below the separate products, so parting those takes more than this barrier."], "from_the_separate_reactants_to_the_saddle_without_tunnelling": {"enthalpy_at_298_K_kJ_per_mol": {"ωB97M-V": -70.9, "PBE0-D3(BJ)": -72.1, "r²SCAN-D4": -78.7, "ωB97M(2)": -68.6}, "agreement": "The 4 values agree on its sign. They span 10 kJ/mol, or 14% of ωB97M-V's.", "its_parts_kJ_per_mol": {"ωB97M-V electronic energy": -64.7, "spin–orbit shift": 0.2, "PBE0-D3(BJ) zero-point energy": -2.4, "heating to 298 K": -4.0}, "PBE0-D3(BJ)_entropy_at_298_K_J_per_mol_K": -143, "ωB97M-V_Gibbs_energy_at_1_bar_kJ_per_mol": {"298 K": -28, "500 K": 2, "700 K": 32}, "D3(BJ)_dispersion's_part_of_PBE0's_value_kJ_per_mol": -7.3}, "saddle_in_PBE0-D3(BJ)": {"imaginary_wavenumber_cm⁻¹": 789, "breaking": [{"bond": "O–H", "length_Å": 1.205, "order": 0.43}, {"bond": "Ba–N", "length_Å": 3.006, "order": 0.05}], "forming": [{"bond": "N–H", "length_Å": 1.291, "order": 0.44}, {"bond": "Ba–O", "length_Å": 2.565, "order": 0.13}], "moving_hydrogen's_intrinsic_charge_e": 0.31, "centre's_intrinsic_charge_e": 1.84, "atoms_Å": "Ba 0.000 0.000 0.000; C -1.809 2.852 2.680; C -0.340 3.251 2.673; C -0.194 4.748 2.421; N 0.358 2.478 1.662; C 1.621 2.063 1.821; C 2.366 2.433 3.080; N 2.133 1.296 0.891; C 3.489 0.796 0.958; C 4.472 1.798 0.367; C 3.549 -0.522 0.202; H -2.252 3.017 1.696; H -2.367 3.438 3.413; H -1.922 1.796 2.933; H 0.064 3.026 3.666; H -0.706 5.331 3.190; H 0.855 5.049 2.403; H -0.630 5.007 1.453; H 3.435 2.275 2.978; H 2.199 3.476 3.342; H 2.015 1.823 3.917; H 3.791 0.581 1.992; H 5.494 1.409 0.382; H 4.199 2.016 -0.668; H 4.455 2.740 0.919; H 3.281 -0.370 -0.849; H 4.553 -0.949 0.224; H 2.864 -1.257 0.633; C -0.547 -0.796 3.947; C 0.231 -1.929 3.293; C 1.706 -1.832 3.676; N 0.043 -1.847 1.867; C 0.256 -2.877 1.056; C 0.587 -4.258 1.578; N 0.150 -2.656 -0.248; C 0.398 -3.704 -1.206; C -0.502 -3.492 -2.416; C 1.862 -3.728 -1.641; H -0.445 -0.817 5.034; H -0.175 0.169 3.590; H -1.607 -0.863 3.697; H -0.169 -2.867 3.704; H 2.285 -2.643 3.232; H 2.118 -0.890 3.303; H 1.845 -1.865 4.759; H -0.203 -4.960 1.303; H 1.512 -4.628 1.134; H 0.696 -4.281 2.657; H 0.155 -4.695 -0.798; H -0.351 -4.269 -3.169; H -0.285 -2.527 -2.884; H -1.552 -3.495 -2.119; H 2.128 -2.773 -2.102; H 2.526 -3.877 -0.788; H 2.054 -4.522 -2.368; O -0.774 2.383 -0.547; H -0.192 2.547 0.496; H -0.874 3.210 -1.014"}}, "rates": {"method": "Transition-state theory for this one path, with no tunnelling or recrossing, for a free precursor molecule in 100 Pa of the co-reactant. It's capped where the step or its reverse would outrun the collisions of hard spheres 5 Å across. Where the two bind by over about 90 kJ/mol, most of the precursor can be held as their complex, and reacts more slowly than this. It's the forward rate alone, in the high-pressure limit, so a small molecule at a reactor's pressure can be far slower, and a surface far faster. The rates aren't checked against measurements, and an error of 10 kJ/mol changes one 8-fold at 300 °C. The methods share their entropies, whose error can be tenfold too, and isn't in the spread.", "200 °C": "In every method it's at the cap that the reactants' meeting sets, 10^7.0 per s, so the energies don't limit it.", "300 °C": "In every method it's at the cap that the reactants' meeting sets, 10^6.9 per s, so the energies don't limit it.", "400 °C": "In every method it's at the cap that the reactants' meeting sets, 10^6.9 per s, so the energies don't limit it."}, "species": [{"species": "Ba(iPr-amd)2", "name": "bis(N,N'-diisopropylacetamidinato)barium", "formula": "C16H34BaN4", "spin": "singlet", "starts_relaxed": {"by the learned potential": 56, "by DFT, until clearly higher": 3}, "in_PBE0-D3(BJ)": {"bonds_to_the_centre": [{"ligand": "iPr-amd", "count": 2, "binds": "by 2 of its 2 possible donor atoms", "distances_Å": {"Ba–N": [2.605, 2.642]}, "sum_of_those_bonds'_orders": 0.36, "ligand's_intrinsic_charge_e": -0.91}], "angles_degrees": {"N–Ba–N": [51, 100, 102, 138]}, "centre's_charge_e": {"intrinsic": 1.81, "Bader": 1.57}, "dipole_moment_D": 2.13, "highest_filled_level_eV": -5.1, "orbital_gap_eV": 4.42, "zero_point_energy_kJ_per_mol": 1276.1, "entropy_at_298_K_J_per_mol_K": 751, "strongest_harmonic_infrared_bands_[cm⁻¹,km/mol]": [[1459, 160], [1565, 1191], [3034, 177], [3113, 277], [3124, 232]], "atoms_Å": "Ba 0.000 0.000 0.000; C -1.572 2.508 2.662; C -0.139 2.978 2.458; C -0.123 4.465 2.118; N 0.459 2.182 1.417; C 1.773 2.091 1.258; C 2.752 2.742 2.208; N 2.204 1.369 0.232; C 3.611 1.143 0.007; C 3.887 1.163 -1.490; C 4.065 -0.183 0.613; H -2.141 2.630 1.735; H -2.075 3.080 3.443; H -1.597 1.454 2.947; H 0.375 2.845 3.424; H -0.604 5.060 2.899; H 0.897 4.831 1.990; H -0.655 4.632 1.178; H 3.309 3.531 1.697; H 2.258 3.185 3.068; H 3.479 2.014 2.569; H 4.219 1.941 0.453; H 4.946 1.003 -1.703; H 3.321 0.373 -1.990; H 3.584 2.118 -1.922; H 3.486 -1.006 0.184; H 5.124 -0.371 0.422; H 3.903 -0.194 1.692; C 1.773 -2.543 -2.496; C 1.723 -3.260 -1.155; C 1.086 -4.636 -1.325; N 0.989 -2.439 -0.227; C 1.078 -2.599 1.087; C 2.023 -3.594 1.721; N 0.314 -1.818 1.839; C 0.384 -1.855 3.280; C 1.321 -0.778 3.818; C -1.015 -1.675 3.850; H 2.320 -3.123 -3.242; H 0.758 -2.381 -2.873; H 2.264 -1.572 -2.398; H 2.768 -3.406 -0.838; H 1.060 -5.179 -0.379; H 0.055 -4.524 -1.670; H 1.632 -5.243 -2.053; H 2.647 -3.107 2.471; H 1.461 -4.381 2.227; H 2.675 -4.064 0.991; H 0.750 -2.827 3.635; H 1.357 -0.785 4.911; H 0.983 0.209 3.491; H 2.336 -0.920 3.441; H -1.428 -0.709 3.545; H -1.683 -2.456 3.483; H -1.008 -1.705 4.942"}}, {"species": "H2O", "name": "water", "formula": "H2O", "smiles": "O", "spin": "singlet"}, {"species": "Ba(OH)(iPr-amd)", "name": "(N,N'-diisopropylacetamidinato)(hydroxo)barium", "formula": "C8H18BaN2O", "spin": "singlet", "starts_relaxed": {"by the learned potential": 32, "by DFT, until clearly higher": 2}, "in_PBE0-D3(BJ)": {"bonds_to_the_centre": [{"ligand": "OH", "count": 1, "distances_Å": {"Ba–O": 2.25}, "bond_order": 0.35, "relaxed_force_constant_N_per_m": 178, "ligand's_intrinsic_charge_e": -0.98}, {"ligand": "iPr-amd", "count": 1, "binds": "by 2 of its 2 possible donor atoms", "distances_Å": {"Ba–N": [2.62, 2.621]}, "sum_of_those_bonds'_orders": 0.36, "ligand's_intrinsic_charge_e": -0.91}], "angles_degrees": {"N–Ba–N": [51], "N–Ba–O": [118, 121]}, "centre's_charge_e": {"intrinsic": 1.88, "Bader": 1.59}, "dipole_moment_D": 3.28, "highest_filled_level_eV": -5.18, "orbital_gap_eV": 4.37, "zero_point_energy_kJ_per_mol": 668.3, "entropy_at_298_K_J_per_mol_K": 556, "strongest_harmonic_infrared_bands_[cm⁻¹,km/mol]": [[328, 145], [460, 178], [1461, 123], [1560, 769], [3123, 141]], "atoms_Å": "Ba 0.000 0.000 0.000; O 0.034 -0.990 -2.020; H -0.009 -1.241 -2.940; C -3.866 0.702 1.109; C -3.272 1.944 0.461; C -3.841 2.123 -0.944; N -1.837 1.812 0.456; C -1.025 2.851 0.302; C -1.541 4.269 0.198; N 0.275 2.598 0.218; C 1.240 3.656 0.055; C 1.742 4.166 1.404; C 2.405 3.135 -0.774; H -4.955 0.763 1.166; H -3.616 -0.188 0.522; H -3.474 0.570 2.119; H -3.593 2.801 1.071; H -3.452 3.027 -1.416; H -3.557 1.273 -1.570; H -4.932 2.190 -0.928; H -0.966 4.940 0.834; H -1.439 4.628 -0.828; H -2.588 4.347 0.476; H 0.815 4.510 -0.491; H 2.478 4.965 1.282; H 2.213 3.347 1.955; H 0.922 4.545 2.015; H 2.889 2.297 -0.260; H 2.062 2.785 -1.748; H 3.162 3.907 -0.930"}}, {"species": "HiPr-amd", "name": "N,N'-diisopropylacetamidine", "formula": "C8H18N2", "smiles": "CC(=NC(C)C)NC(C)C", "spin": "singlet"}], "run_times": ["search over shapes, conformers and spins, with the learned potential OrbMol-v2, 4 runs (3 to 55 atoms): 13 to 408 s each on 4 vCPUs (AMD EPYC, Intel Xeon).", "PBE0-D3(BJ) relaxations and vibrations, in the DFT code (55 atoms): 1,352 s on 32 vCPUs (AMD EPYC).", "single points in four functionals, with PBE0's charges and bond orders, in the DFT code, 2 runs (55 to 58 atoms): 473 to 615 s each on 32 vCPUs (AMD EPYC).", "PBE0-D3(BJ) relaxations and vibrations, in the DFT code (3 atoms): 7 s on 4 vCPUs (AMD EPYC).", "single points in four functionals, with PBE0's charges and bond orders, in the DFT code (3 atoms): 13 s on 4 vCPUs (AMD EPYC).", "PBE0-D3(BJ) relaxations and vibrations, in the DFT code, 2 runs (28 to 30 atoms): 95 to 584 s each on 16 vCPUs (AMD EPYC).", "single points in four functionals, with PBE0's charges and bond orders, in the DFT code, 2 runs (28 to 30 atoms): 60 to 214 s each on 16 vCPUs (AMD EPYC).", "PBE0 single points without and with spin–orbit coupling, in the DFT code, 2 runs (30 to 55 atoms): 24 to 78 s each on 16 vCPUs (AMD EPYC).", "PBE0 single points without and with spin–orbit coupling, in the DFT code (3 atoms): 3 s on 4 vCPUs (AMD EPYC).", "PBE0 single points without and with spin–orbit coupling, in the DFT code (28 atoms): 14 s on 8 vCPUs (AMD EPYC).", "search for the saddle point, with the learned potential OrbMol-v2 (58 atoms): 2,042 s on 4 vCPUs (Intel Xeon).", "PBE0-D3(BJ) saddle search and vibrations, in the DFT code (58 atoms): 1,057 s on 32 vCPUs (AMD EPYC).", "PBE0 single points without and with spin–orbit coupling, in the DFT code (58 atoms): 54 s on 32 vCPUs (AMD EPYC)."]}